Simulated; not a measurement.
{"formula": "Sr2Zn3Al4Si", "space_group": "P-4m2", "property": "plasma frequency and Fermi velocity", "method": {"name": "r²SCAN", "program": "The DFT code and BoltzTraP2 26.3.1", "known_error": "In our tests on 28 metals, its plasma frequencies missed the measured ones by 13% in the median and were mostly too high, most of all in the magnets Fe and FeSn, at 1.7 and 2.6 times the measured."}, "notes": ["BoltzTraP2 interpolated the bands from 654 irreducible k-points. The sums over the Fermi surface are at 300 K, without spin–orbit coupling. The plasma frequency is Drude's, unscreened. All electrons are taken to have one mean free path λ, which isn't calculated. Correlations that make electrons heavier are left out."], "structure": {"cell": {"a": 4.309, "c": 11.008}, "sites": [["Sr", "2g", 0, 0.5, 0.2453], ["Zn", "1a", 0, 0, 0], ["Zn", "2g", 0, 0.5, 0.6369], ["Al", "1c", 0.5, 0.5, 0.5], ["Al", "1d", 0, 0, 0.5], ["Al", "2g", 0, 0.5, 0.87], ["Si", "1b", 0.5, 0.5, 0]], "relaxed_in": "r²SCAN", "starting_structure": "a calculated one from the Alexandria database"}, "values": {"plasma_frequency_eV": 4.04, "rms_fermi_velocity_1e5_m_per_s": 6.62, "resistivity_times_mean_free_path_1e-16_ohm_m2": 21.7, "lowest_plasma_frequency_eV": 2.97, "highest_plasma_frequency_eV": 4.49, "resistivity_times_mean_free_path_along_best_axis_1e-16_ohm_m2": 18.5, "resistivity_times_mean_free_path_along_worst_axis_1e-16_ohm_m2": 33.0}, "ground_state": {"method": "r²SCAN", "program": "dft", "energy_above_hull_meV_per_atom": 45, "magnetic_order": "none"}, "notes_on_the_results": {"notes": ["The plasma frequency is 4.49 eV in the ab plane and 2.97 along c, with a root mean square of 4.04. On their own k-mesh, these sums have 0.29 states per eV and atom at the Fermi level.", "The resistivity times λ is 18.5 × 10⁻¹⁶ Ω m² in the ab plane and 33.0 along c, with a harmonic mean of 21.7."]}, "run_times": {"this_property": ["r²SCAN single point with band energies (10 atoms, 256 k-points, bands at 50 k-points): 20 s on 4 vCPUs (AMD EPYC).", "r²SCAN single point with band energies, 6 runs (10 atoms, 256 k-points): from 8 s (bands at 105 k-points) to 22 s (bands at 320 k-points) on 16 vCPUs (AMD EPYC), summing to 91 s.", "BoltzTraP2, band interpolation and Boltzmann transport, 4 runs (10 atoms): from 4 s (4 bands, 50 irreducible k-points) to 7 s (5 bands, 654 irreducible k-points) on 4 vCPUs (AMD EPYC), summing to 21 s.", "Together these used 27 vCPU-minutes."]}}